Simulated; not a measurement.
{"material": "amorphous SiO₂/largely crystalline HfO₂ with an oxide layer of La, at 10.9×10¹⁴ cations/cm²", "family": "thinner and thicker dipole layers between amorphous silica and largely crystalline hafnia", "design": {"dopant": "La", "codopant": null, "share": 50, "cations": 12}, "added_cations_1e14_per_cm2": {"La": 10.88}, "method": "Learned potentials made this structure. NEP89 quenched the two films, and PET-MAD relaxed them, and then, with every mass set to 25 u, melted the middle of the stack at 5000 K, held it at 3200 K for 4.5 ps, cooled it to 1400 K in 9 ps and then to 100 K, and relaxed it. r²SCAN at 500 eV (PAW, Γ point, dipole correction) then relaxed it for up to 12 steps, towards 0.12 eV/Å. Atoms tagged 0 stayed where the potentials put them, and those tagged 2 moved as one body. The undoped stacks' and crystalline oxides' values were calculated beforehand in the DFT code, with the same PAW files. A threshold shift is the vacuum step of a blank, which is the same stack with a layer of HfO₂, less this stack's. The blank's layer has as many cations as this one. What HSE06 adds to the blank is taken from a blank with eight. No cell was tested for whether bonds still join the silica to the hafnia.", "check_against_measurements": "At this dose the method failed its check. With La, Al and Y, mean shifts from the blank were 0.37 V off, where predicting no shift gives 0.29, though the three came out in the measured order. From the stack with no layer, which wasn't the check's zero, they were 0.20 V off. The measured values were interpolated or scaled from other doses, and the other elements and quantities are unchecked at this one. Measured with La alone, in other stacks: −55 mV for each 10¹⁴/cm² (Suarez-Segovia et al., IEEE Electron Device Letters), and −0.35 V from a cap of unknown dose (Sato et al., VLSI Symposium 2008).", "limits": "There is no silicon channel, gate metal or fixed charge, and the layer was put at the interface by hand. The potentials have no explicit long-range electrostatics. PET-MAD's energies favour large dipoles more than r²SCAN's do, so it probably exaggerates differences between layers. The slab's free faces can set its gap. The melt's height is fixed by an assumed volume for each oxide, which the added thickness mostly repeats.", "note": "This is one small glass. Its step scatters from glass to glass by 0.6 to 1.2 V, depending on the layer, so only the mean of many is a prediction. A state's shares are as the DFT code divides it among the atoms, and another division would give other shares.", "zero_of_the_shifts": "The blank only adds HfO₂ to HfO₂, which should shift nothing, yet its vacuum step lies 0.41 ± 0.05 V from that of the stack with no layer, for an unknown cause. So the zero of these shifts is unsure by about that much, and those from the blank were mostly more negative than the measured ones.", "threshold_shift_of_all_cells_V": {"mean": -0.911, "standard_error": 0.063, "cells": 128, "mean_from_the_stack_with_no_layer": -0.501}, "r2SCAN": {"vacuum_step_hafnia_less_silica_eV": -0.437, "slab_gap_eV": 4.091, "highest_filled_state_shares": {"O": 0.91, "Si": 0.0, "Hf": 0.01, "La": 0.08}, "lowest_empty_state_shares": {"O": 0.41, "Si": 0.0, "Hf": 0.58, "La": 0.01}, "threshold_shift_V": -0.647, "largest_force_left_eV_per_angstrom": 0.32, "dopants": {"La": {"effective_coordination_number": 5.3, "oxygen_bond_angstrom": 2.414, "share_of_its_oxygens_on_Si": 0.42, "share_of_its_oxygens_on_Hf": 0.45}}, "Si_O_Si_bridges": 42, "oxygens_on_one_Si": 13, "O_O_bonds": 0}, "structure_from_the_learned_potentials": {"cell_angstrom": [10.5, 10.5, 31.0], "elements": "O O O Si O O Si O O Si Si Si O O Si Si O Si O Si O Si Si Si O O Si O Si O O O Si Si O O Si O O Si O O Si O O O O O O O O O O Si O Si Si O O Si O O O O O O O O Si O O O O O O O Hf Hf Hf Hf Hf Hf O Hf O Hf O O O O Hf O Hf O O O Hf O O Hf O O O O O O Hf Hf O O O O Hf Hf O O O O O O O O O O Hf O O O O O Hf Hf Hf Hf O Hf O Hf O O O O O Hf La La La O O La La O O O La La La La O O La O O O O La La O O O O O O O", "tags": "100100001000001110111101111100100010100001000010111100110001100001110101211222212111111212221122221122111111212121212111212221212211222212121221111111111111111111111111111111", "positions_angstrom": [[5.492, 10.473, 14.442], [1.394, 6.51, 7.598], [8.62, 4.161, 5.341], [9.944, 7.812, 11.167], [8.257, 10.079, 8.88], [5.277, 7.773, 5.812], [3.845, 8.242, 6.38], [9.301, 0.424, 6.779], [5.952, 7.577, 13.273], [4.896, 7.31, 9.091], [1.675, 0.043, 8.966], [8.517, 4.153, 8.469], [9.757, 8.275, 7.512], [2.667, 0.768, 7.929], [8.363, 10.22, 10.486], [7.242, 2.258, 11.292], [7.944, 3.567, 11.882], [6.628, 7.547, 6.666], [1.996, 2.269, 11.736], [5.101, 1.268, 13.536], [3.996, 2.116, 10.025], [5.58, 6.822, 11.925], [4.367, 3.67, 6.383], [1.792, 8.169, 13.126], [0.214, 7.765, 12.631], [9.414, 5.261, 12.511], [8.174, 5.419, 11.451], [2.141, 7.088, 14.329], [2.022, 5.938, 6.215], [6.277, 7.185, 8.233], [9.715, 9.423, 10.948], [3.202, 4.806, 6.249], [3.911, 0.792, 6.918], [8.727, 9.536, 7.43], [6.458, 2.502, 9.865], [3.847, 7.892, 7.984], [6.682, 6.056, 16.603], [3.892, 2.138, 5.96], [4.679, 3.568, 7.973], [0.535, 7.675, 8.318], [0.061, 2.708, 6.509], [8.542, 1.3, 10.94], [7.195, 4.681, 6.011], [7.486, 8.92, 6.598], [1.434, 8.998, 8.562], [0.747, 5.16, 5.498], [8.492, 7.119, 11.274], [3.81, 9.864, 6.138], [0.16, 7.189, 9.833], [7.109, 9.755, 11.329], [4.201, 5.936, 12.254], [3.98, 0.81, 12.409], [7.202, 4.192, 7.549], [10.064, 4.243, 6.16], [6.577, 5.588, 11.603], [2.96, 6.244, 11.186], [5.148, 2.332, 8.901], [7.341, 6.294, 5.95], [0.371, 0.977, 8.765], [3.134, 1.327, 11.125], [2.341, 0.09, 10.422], [2.702, 7.331, 5.626], [9.688, 4.899, 7.612], [8.979, 2.593, 8.585], [5.714, 4.137, 5.533], [3.74, 6.218, 9.717], [1.758, 5.215, 11.396], [8.585, 4.877, 9.896], [9.943, 1.676, 7.634], [2.573, 7.783, 11.722], [5.21, 1.019, 7.914], [5.418, 7.773, 10.572], [10.03, 0.846, 25.659], [0.003, 6.904, 18.499], [10.335, 2.11, 21.288], [1.281, 3.239, 23.643], [3.034, 4.656, 24.125], [1.281, 1.994, 25.231], [8.287, 7.238, 25.234], [8.467, 3.193, 21.544], [6.533, 4.657, 24.124], [6.423, 0.197, 20.158], [8.474, 0.467, 14.676], [8.18, 8.251, 21.532], [10.48, 2.988, 13.377], [1.247, 8.617, 21.548], [6.562, 4.187, 21.916], [8.292, 8.488, 23.652], [2.538, 1.128, 17.377], [1.283, 5.767, 23.844], [10.034, 9.902, 24.137], [1.284, 8.488, 23.651], [1.367, 3.514, 21.438], [2.14, 4.098, 14.818], [10.037, 8.535, 25.614], [3.032, 8.537, 25.607], [8.282, 1.991, 25.229], [3.03, 3.289, 25.6], [3.055, 9.575, 21.995], [8.839, 0.538, 16.641], [10.031, 3.287, 25.605], [4.782, 0.518, 23.841], [10.107, 7.258, 21.436], [10.048, 4.556, 21.992], [6.696, 9.65, 21.972], [7.593, 2.138, 16.65], [4.582, 7.985, 21.433], [6.508, 5.528, 20.135], [4.784, 5.771, 23.836], [2.758, 2.332, 20.638], [6.53, 3.288, 25.595], [3.075, 4.46, 22.041], [3.03, 9.905, 24.134], [8.81, 8.033, 17.999], [3.037, 6.094, 25.653], [7.497, 9.535, 17.229], [8.284, 0.515, 23.845], [1.049, 4.563, 19.718], [1.839, 9.641, 13.797], [5.117, 1.272, 21.149], [3.032, 0.848, 25.656], [8.417, 4.412, 19.973], [1.28, 0.516, 23.846], [4.78, 3.244, 23.641], [6.532, 9.906, 24.133], [7.925, 1.515, 20.618], [6.534, 6.094, 25.652], [4.765, 6.486, 19.981], [8.288, 3.239, 23.643], [8.285, 5.768, 23.841], [9.806, 0.48, 20.221], [4.593, 3.131, 21.451], [4.781, 1.994, 25.225], [4.785, 7.241, 25.231], [10.033, 6.092, 25.657], [10.034, 4.654, 24.129], [9.892, 9.753, 22.018], [1.284, 7.239, 25.236], [5.289, 3.807, 19.736], [6.535, 8.536, 25.605], [5.023, 9.166, 19.93], [4.783, 8.493, 23.649], [6.53, 0.848, 25.654], [9.943, 5.801, 20.071], [4.071, 5.354, 14.849], [1.887, 1.936, 14.069], [5.547, 3.151, 17.469], [1.023, 9.889, 19.973], [5.458, 7.123, 16.384], [5.251, 9.47, 16.766], [7.412, 9.325, 13.472], [8.114, 6.95, 19.718], [10.04, 9.28, 17.058], [9.914, 4.12, 15.965], [8.355, 3.023, 14.597], [3.2, 0.315, 19.51], [0.348, 5.419, 14.342], [2.954, 6.46, 18.577], [8.35, 9.489, 19.804], [3.661, 4.78, 17.117], [0.124, 3.521, 11.224], [0.237, 1.274, 15.873], [9.851, 1.325, 18.413], [5.468, 0.8, 18.425], [6.464, 4.8, 15.561], [0.826, 2.914, 17.389], [1.582, 9.721, 16.276], [6.42, 1.684, 12.6], [8.11, 6.855, 16.545], [6.517, 7.03, 21.696], [4.507, 2.476, 14.413], [3.17, 8.678, 17.63], [2.596, 7.34, 20.851], [6.563, 5.333, 18.064]]}, "structure_after_r2SCAN": {"cell_angstrom": [10.5, 10.5, 31.0], "elements": "O O O Si O O Si O O Si Si Si O O Si Si O Si O Si O Si Si Si O O Si O Si O O O Si Si O O Si O O Si O O Si O O O O O O O O O O Si O Si Si O O Si O O O O O O O O Si O O O O O O O Hf Hf Hf Hf Hf Hf O Hf O Hf O O O O Hf O Hf O O O Hf O O Hf O O O O O O Hf Hf O O O O Hf Hf O O O O O O O O O O Hf O O O O O Hf Hf Hf Hf O Hf O Hf O O O O O Hf La La La O O La La O O O La La La La O O La O O O O La La O O O O O O O", "tags": "100100001000001110111101111100100010100001000010111100110001100001110101211222212111111212221122221122111111212121212111212221212211222212121221111111111111111111111111111111", "positions_angstrom": [[5.672, 10.261, 14.23], [1.394, 6.51, 7.598], [8.62, 4.161, 5.341], [9.961, 7.766, 11.142], [8.257, 10.079, 8.88], [5.277, 7.773, 5.812], [3.845, 8.242, 6.38], [9.301, 0.424, 6.779], [5.728, 7.527, 13.32], [4.896, 7.31, 9.091], [1.675, 0.043, 8.966], [8.517, 4.153, 8.469], [9.757, 8.275, 7.512], [2.667, 0.768, 7.929], [8.344, 10.202, 10.482], [7.226, 2.253, 11.216], [7.92, 3.56, 11.799], [6.628, 7.547, 6.666], [2.064, 2.221, 11.641], [5.137, 1.002, 13.371], [4.036, 2.09, 10.02], [5.488, 6.739, 11.953], [4.367, 3.67, 6.383], [1.848, 7.835, 13.06], [0.244, 7.694, 12.574], [9.479, 5.171, 12.48], [8.187, 5.333, 11.479], [2.124, 6.64, 14.151], [2.022, 5.938, 6.215], [6.277, 7.185, 8.233], [9.683, 9.382, 10.966], [3.202, 4.806, 6.249], [3.911, 0.792, 6.918], [8.727, 9.536, 7.43], [6.489, 2.531, 9.784], [3.847, 7.892, 7.984], [6.559, 5.312, 16.114], [3.892, 2.138, 5.96], [4.679, 3.568, 7.973], [0.535, 7.675, 8.318], [0.061, 2.708, 6.509], [8.518, 1.281, 10.903], [7.195, 4.681, 6.011], [7.486, 8.92, 6.598], [1.434, 8.998, 8.562], [0.747, 5.16, 5.498], [8.511, 7.079, 11.327], [3.81, 9.864, 6.138], [0.138, 7.159, 9.802], [7.079, 9.717, 11.287], [4.186, 5.711, 12.108], [4.011, 0.556, 12.258], [7.202, 4.192, 7.549], [10.064, 4.243, 6.16], [6.614, 5.608, 11.71], [2.978, 6.058, 11.007], [5.148, 2.332, 8.901], [7.341, 6.294, 5.95], [0.371, 0.977, 8.765], [3.181, 1.25, 11.062], [2.355, 0.019, 10.401], [2.702, 7.331, 5.626], [9.688, 4.899, 7.612], [8.979, 2.593, 8.585], [5.714, 4.137, 5.533], [3.82, 6.113, 9.584], [1.788, 5.024, 11.076], [8.554, 4.908, 9.874], [9.943, 1.676, 7.634], [2.582, 7.56, 11.608], [5.21, 1.019, 7.914], [5.362, 7.717, 10.606], [10.31, 0.037, 25.023], [0.034, 6.207, 17.69], [10.62, 1.349, 20.664], [1.56, 2.43, 23.007], [3.313, 3.847, 23.488], [1.56, 1.185, 24.595], [8.566, 6.429, 24.598], [8.741, 2.389, 20.897], [6.812, 3.848, 23.487], [6.715, -0.635, 19.385], [8.504, 0.082, 14.284], [8.415, 7.412, 20.923], [10.347, 2.607, 13.12], [1.528, 7.789, 20.911], [6.84, 3.346, 21.297], [8.572, 7.679, 23.015], [2.725, 0.712, 16.953], [1.562, 4.958, 23.208], [10.313, 9.094, 23.501], [1.564, 7.679, 23.014], [1.618, 2.812, 20.826], [1.914, 3.606, 14.675], [10.316, 7.726, 24.977], [3.312, 7.728, 24.971], [8.562, 1.182, 24.593], [3.31, 2.48, 24.963], [3.331, 8.784, 21.363], [8.896, 0.006, 16.264], [10.311, 2.478, 24.968], [5.061, -0.291, 23.204], [10.378, 6.466, 20.686], [10.285, 3.781, 21.361], [6.952, 8.832, 21.3], [7.679, 1.561, 16.392], [4.914, 7.204, 20.839], [6.747, 4.665, 19.55], [5.063, 4.962, 23.2], [2.988, 1.55, 20.113], [6.809, 2.479, 24.959], [3.346, 3.692, 21.421], [3.31, 9.096, 23.497], [8.813, 7.391, 17.395], [3.316, 5.285, 25.016], [7.504, 9.05, 17.008], [8.564, -0.294, 23.208], [1.268, 3.852, 19.076], [2.037, 9.262, 13.801], [5.435, 0.44, 20.464], [3.311, 0.039, 25.019], [8.668, 3.604, 19.328], [1.559, -0.293, 23.21], [5.059, 2.435, 23.004], [6.811, 9.096, 23.496], [8.206, 0.686, 19.977], [6.813, 5.285, 25.015], [5.059, 5.694, 19.448], [8.567, 2.43, 23.006], [8.564, 4.958, 23.204], [10.084, -0.334, 19.704], [4.836, 2.271, 20.857], [5.06, 1.185, 24.589], [5.065, 6.432, 24.594], [10.312, 5.284, 25.02], [10.313, 3.845, 23.492], [10.198, 8.928, 21.418], [1.563, 6.43, 24.599], [5.464, 3.004, 19.169], [6.814, 7.727, 24.968], [5.338, 8.326, 19.29], [5.063, 7.684, 23.012], [6.809, 0.039, 25.017], [10.12, 5.062, 19.293], [3.942, 4.605, 14.44], [1.696, 1.373, 13.791], [5.42, 2.252, 16.919], [1.287, 9.039, 19.319], [5.172, 6.205, 16.089], [5.333, 8.658, 16.061], [7.677, 8.836, 13.241], [8.265, 6.147, 19.086], [9.865, 8.474, 16.076], [9.87, 3.688, 15.86], [8.381, 2.58, 14.379], [3.501, -0.458, 19.039], [0.185, 5.184, 14.503], [3.368, 5.828, 17.971], [8.659, 8.648, 19.231], [3.526, 3.875, 16.778], [0.115, 3.416, 11.115], [0.244, 0.798, 15.444], [10.199, 0.337, 17.858], [5.506, 0.037, 17.824], [6.405, 4.169, 14.966], [1.27, 2.543, 16.945], [1.526, 9.287, 16.221], [6.335, 1.719, 12.467], [7.82, 6.359, 15.968], [6.802, 6.184, 21.151], [4.408, 2.108, 14.303], [3.376, 8.184, 17.137], [2.892, 6.553, 20.231], [6.662, 4.502, 17.495]]}, "run_times": ["melt and quench of 2 cells with the learned potential PET-MAD, 64 runs (174 atoms): 2,395 to 6,739 s each on 4 vCPUs (AMD EPYC, Intel Xeon).", "r²SCAN relaxation, 128 runs (174 atoms): 139 to 1,175 s each on 16 vCPUs (AMD EPYC, Intel Xeon).", "HSE06 single point, 4 runs (174 atoms): 492 to 1,382 s each on 16 vCPUs (AMD EPYC, Intel Xeon)."]}